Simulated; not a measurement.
{"formula": "FeTi(PO4)2", "space_group": "P2_1/m", "property": "dielectric response", "method": {"name": "r²SCAN+U (U = 2.5 eV on Fe and 1.4 eV on Ti) finite displacements for the vibrations and the Born charges, by forces and Berry phases, and HSE06 perturbation theory for the electronic permittivity, at 0 K, in its magnetic order and averaged over that order's domains", "program": "dft", "known_error": "In our tests of this method on magnetic insulators in which HSE06 gave a value, most of them with a U, the electronic permittivity was typically 5% from the measured one (12 crystals, whose mean errors reached 10%), and the static one typically 7% (15, many measured at room temperature, whose mean errors reached 21%)."}, "notes": ["Perturbation theory here doesn't take r²SCAN with spin, so the electronic permittivity is HSE06's, on the same structure.", "The indices and the reflectance, at normal incidence, hold well below the gap and above the vibrations, and the polarisability is by Clausius and Mossotti's relation. A single permittivity is a mean over directions, and the single index and the reflectance follow from the mean electronic permittivity. The principal indices are listed lowest first, and the birefringence is their spread.", "Tensors have x along a and y in the plane of a and b, and a Born tensor is that of the atom at its site's listed position, with a row for each direction of the field. An element's sites are numbered in the structure's order.", "The listed frequencies are harmonic, at Γ and transverse, with each degenerate set given once. Stability away from Γ wasn't calculated.", "The remaining notes are on the crystal's structure and ground state.", "In our tests on oxides, the gap in r²SCAN with a U missed measured ones by 0.5 eV on average, and was about as often too wide as too narrow.", "r²SCAN+U can choose the wrong magnetic order, or give one to a crystal that really has none."], "values": {"static_permittivity": 9.53, "electronic_permittivity": 3.39, "ionic_permittivity": 6.13, "refractive_index": 1.84, "principal_refractive_indices": [1.836, 1.839, 1.849], "birefringence": 0.012, "reflectance_below_the_gap": 0.088, "electronic_polarisability_Å3_per_formula_unit": 15.1, "static_permittivity_tensor": [[8.71, 0, 0.75], [0, 11.7, 0], [0.75, 0, 8.17]], "electronic_permittivity_tensor": [[3.39, 0, 0.01], [0, 3.37, 0], [0.01, 0, 3.41]], "born_charges_e": [{"site": "Fe", "mean": 2.55, "tensor": [[2.54, 0, -0.24], [0, 2.36, 0], [-0.47, 0, 2.74]]}, {"site": "Ti", "mean": 4.89, "tensor": [[4.75, 0, 0.32], [0, 5.06, 0], [0.7, 0, 4.87]]}, {"site": "P1", "mean": 4.13, "tensor": [[2.95, 0, 0.29], [0, 4.68, 0], [-0.28, 0, 4.77]]}, {"site": "P2", "mean": 3.96, "tensor": [[4.97, 0, -0.45], [0, 2.26, 0], [0.28, 0, 4.66]]}, {"site": "O1", "mean": -2.25, "tensor": [[-3.82, 0, -1.58], [0, -0.94, 0], [-1.47, 0, -1.98]]}, {"site": "O2", "mean": -1.6, "tensor": [[-2.03, 0, 0.54], [0, -1.22, 0], [0.65, 0, -1.56]]}, {"site": "O3", "mean": -2.04, "tensor": [[-1.0, 0, -0.32], [0, -1.18, 0], [-0.45, 0, -3.95]]}, {"site": "O4", "mean": -1.89, "tensor": [[-1.33, 0, 0.27], [0, -0.99, 0], [0.33, 0, -3.36]]}, {"site": "O5", "mean": -1.78, "tensor": [[-2.08, -0.11, 0.87], [-0.41, -1.7, -0.01], [0.61, 0, -1.57]]}, {"site": "O6", "mean": -2.09, "tensor": [[-1.44, 0.27, -0.28], [0.22, -3.31, -0.86], [-0.26, -0.72, -1.52]]}], "infrared_active_frequencies_cm-1": [140, 150, 158, 167, 197, 209, 242, 277, 277, 301, 310, 313, 317, 370, 388, 405, 442, 507, 514, 515, 541, 577, 604, 631, 660, 901, 939, 949, 964, 990, 1067, 1144, 1259], "permittivity_that_each_adds": [0.15, 0.1, 0.6, 1.12, 0.02, 0.02, 0.1, 0.09, 0.02, 0.07, 0.31, 0.2, 0.48, 0.03, 0.47, 0.64, 0.11, 0.16, 0.02, 0.13, 0.16, 0.02, 0.02, 0.14, 0.09, 0.24, 0.03, 0.05, 0.04, 0.29, 0.14, 0.06, 0.03], "other_optical_frequencies_cm-1": [67, 96, 140, 141, 146, 169, 184, 191, 204, 218, 244, 260, 300, 306, 326, 345, 358, 374, 411, 412, 467, 498, 564, 575, 583, 604, 639, 679, 911, 946, 946, 971, 983, 1027, 1140, 1186], "highest_polar_longitudinal_frequency_cm-1": 1299}, "structure": {"cell": {"a": 4.913, "b": 5.904, "c": 9.848, "beta": 90.04}, "sites": [["Fe", "2e", 0.0439, 0.25, 0.271], ["Ti", "2e", 0.4518, 0.25, 0.7747], ["P", "2e", 0.5737, 0.25, 0.0929], ["P", "2e", 0.8717, 0.25, 0.5978], ["O", "2e", 0.1699, 0.25, 0.6437], ["O", "2e", 0.2698, 0.25, 0.1069], ["O", "2e", 0.6511, 0.25, 0.9411], ["O", "2e", 0.8506, 0.25, 0.4467], ["O", "4f", 0.2859, 0.5523, 0.3317], ["O", "4f", 0.2881, 0.543, 0.8357]], "relaxed_in": "r²SCAN+U (U = 2.5 eV on Fe and 1.4 eV on Ti)", "starting_structure": "a calculated one from the Materials Project"}, "ground_state": {"method": "r²SCAN+U", "program": "dft", "energy_above_hull_meV_per_atom": 26, "magnetic_order": "antiferromagnetic"}, "notes_on_the_results": {"notes": ["Of the 6.13 that the ions add to the mean permittivity, 1.12 comes from the vibration at 167 cm⁻¹ (kinetic energy 47% O and 41% Fe), 0.64 from that at 405 cm⁻¹ (54% Ti and 45% O) and 0.60 from that at 158 cm⁻¹ (73% Fe and 16% O). The lowest vibration that adds 0.1 or more is at 140 cm⁻¹ (38% O, 35% Fe and 19% P), and adds 0.15. The polar vibrations' mean frequency, weighted by what each adds and taken over inverse squares, is 245 cm⁻¹.", "The lowest optical vibration's kinetic energy is 45% O, 19% Fe, 19% P and 17% Ti, and the highest one's 60% O and 40% P.", "The structure's symmetry forbids piezoelectricity.", "For comparison, the crystal was relaxed again and calculated wholly in PBEsol, with a U of 3.5 eV on Fe. Its volume there is 0.6% larger. Its gap on the k-mesh is then 1.64 eV. That gives a mean electronic permittivity of 3.92 and a static one of 10.6, with the lowest vibration at 64 cm⁻¹. That relaxation, and any run in PBEsol with phonons or Berry phases, count in this record's times, but not in its values.", "The remaining notes are on the crystal's structure and ground state.", "Another structure of this formula, one from the Materials Project in space group R3, lies 7 meV per atom below the crystal."]}, "run_times": {"this_property": ["r²SCAN+U finite-difference Γ-point phonons with their ground state (48 atoms, 30 k-points, spin-polarised): 4.0 h on 16 vCPUs (Intel Xeon).", "r²SCAN+U single point with Berry-phase polarisation, 73 runs (48 atoms, 48 k-points, spin-polarised): 1.8 to 5.9 min each on 16 vCPUs (Intel Xeon), summing to 3.5 h.", "HSE06 single point (48 atoms, 8 k-points, spin-polarised): 19 min on 16 vCPUs (Intel Xeon).", "HSE06 DFPT permittivity and Born charges with their ground state (48 atoms, 8 k-points, further k-points of its own for the field's response, spin-polarised): 28 min on 32 vCPUs (Intel Xeon).", "PBEsol+U single point, 3 runs (48 atoms, spin-polarised): from 12 s (18 k-points) to 66 s (64 k-points) on 16 vCPUs (Intel Xeon), summing to 1.8 min.", "PBEsol+U search for the lowest filling of the orbitals (48 atoms, 8 k-points, spin-polarised, light settings): 76 s on 16 vCPUs (Intel Xeon).", "PBEsol+U relaxation (48 atoms, 18 k-points, spin-polarised, 8 steps): 35 s on 16 vCPUs (Intel Xeon).", "PBEsol+U single point with band energies, 2 runs (48 atoms, 64 k-points, spin-polarised): 65 s (bands at 52 k-points) and 2.2 min (bands at 89 k-points) on 16 vCPUs (Intel Xeon).", "PBEsol+U DFPT Γ-point phonons, permittivity and Born charges with their ground state (48 atoms, 30 k-points, further k-points of its own for the field's response, spin-polarised): 35 min on 16 vCPUs (Intel Xeon).", "Together these used 152 vCPU-hours."]}}